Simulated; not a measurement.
{"formula": "BaLaBiCuO5", "space_group": "P4mm", "property": "band gap", "method": {"name": "HSE06, without phonons or spin–orbit coupling, but for the values that name the coupling", "program": "dft", "known_error": "In our tests on nine magnetic oxides of copper, HSE06's gap was always wider than the measured one, by 1.4 eV on average."}, "notes": ["Whether the gap is direct is judged in the zone of the magnetic cell, which is twice as large as the crystal's primitive cell and folds its bands.", "That is with the moments along c, and is only an estimate, since a magnet's band edges may be other states in the two methods.", "The remaining notes are on the crystal's structure and ground state.", "r²SCAN binds monovalent Cu in oxides too weakly against divalent Cu and the metal, by about 0.1 eV for each Cu atom in our test against measurement. So it makes Cu₂O unstable against CuO and Cu, though the real one is stable.", "r²SCAN can choose the wrong magnetic order, or give one to a crystal that really has none."], "values": {"band_gap_eV": 1.56, "gap_type": "direct", "least_direct_gap_eV": 1.56, "band_gap_with_spin_orbit_eV": 1.55, "sizes_of_the_largest_moments_within_atomic_spheres_μB": {"Cu": 0.69}}, "structure": {"cell": {"a": 3.995, "c": 9.119}, "sites": [["Ba", "1a", 0, 0, 0], ["La", "1a", 0, 0, 0.3964], ["Bi", "1b", 0.5, 0.5, 0.673], ["Cu", "1b", 0.5, 0.5, 0.1965], ["O", "1b", 0.5, 0.5, 0.9338], ["O", "2c", 0.5, 0, 0.2187], ["O", "2c", 0.5, 0, 0.5579]], "relaxed_in": "r²SCAN", "starting_structure": "a calculated one from the Alexandria database"}, "ground_state": {"method": "r²SCAN", "program": "dft", "energy_above_hull_meV_per_atom": 82, "band_gap_eV": 0.06, "band_gap_with_spin_orbit_eV": 0.05, "magnetic_order": "antiferromagnetic"}, "notes_on_the_results": {"notes": ["The gap with spin–orbit coupling is HSE06's, less the 0.01 eV that the coupling takes from the gap in r²SCAN on this structure.", "The coupling changes the ground state's gap by at most a third, and on average narrows its direct gaps by under a third of the least one, so the bands are taken not to be inverted by it."]}, "run_times": {"this_property": ["HSE06 single point (18 atoms, 32 k-points, spin-polarised): 38 s on 16 vCPUs (AMD EPYC).", "HSE06 single point with band energies (18 atoms, 32 k-points, bands at 3 k-points, spin-polarised): 59 s on 16 vCPUs (AMD EPYC).", "Together these used 26 vCPU-minutes."]}}